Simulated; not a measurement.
{"formula": "MgFePdPt", "space_group": "F-43m", "property": "relaxed structure and formation energy", "method": {"name": "r²SCAN", "program": "our DFT code", "known_error": "On magnetic metals in our tests, it missed measured formation enthalpies by 0.08 eV per atom and volumes by 2% on average. Its competing phases and elements may have used any of our builds. Put on one zero, their energies agreed within 0.13 meV per atom in nine of ten, but about one magnetic run in fifty ended in another state."}, "notes": ["A learned potential took the relaxation's first steps, and DFT finished it. No distortion of lower symmetry was looked for, except any that an order of spins or orbitals brings, so the crystal may be unstable against one.", "The values with spin–orbit coupling rest on a further run, with no atom moved and the spins started along c. All the others leave it out. In our tests on six compounds, our DFT code and VASP differed by 0.01 eV per atom on average in the coupling's effect on the formation energy.", "The hull is built from a list of measured and predicted phases of these elements, in the same method. Most of those were relaxed by a learned potential and then loosely by DFT, which in a few left the potential's cell as it was.", "In our tests the cohesive energies of 22 transition metals missed by 0.4 eV per atom on average, and a compound carries its elements' errors in proportion.", "The states at the Fermi level are averaged over about 0.1 eV.", "Our list of phases has no other structure of this formula, so none was compared.", "r²SCAN puts the magnetic metals Cr, Fe and Co too low in energy beside many of their compounds, so one that has been made can seem unstable, most of all where that element is among its competing phases. In our tests, the formation energies of CoSb, Co₂P, Zr₂Co, HfCo₂, FeGe, FeSi and Cr₃Si lay about 0.1 to 0.2 eV per atom above measured ones, but those of Pt's alloys with Cr or Fe (CrPt₃, FePt, FePt₃ and Fe₃Pt) lay about as far below.", "r²SCAN can give a metal moments that are too large, or that the real one lacks, and can choose the wrong order."], "caution": "Some of these results are doubtful; see the notes after them.", "values": {"formation_energy_eV_per_atom": -0.472, "energy_above_hull_meV_per_atom": 72, "cohesive_energy_eV_per_atom": 4.51, "band_gap_eV": 0.0, "states_at_fermi_level_per_eV_per_atom": 0.64, "unenhanced_sommerfeld_coefficient_mJ_per_K2_per_mol_of_atoms": 1.52, "density_g_per_cm3": 10.75, "volume_Å3_per_atom": 14.74, "magnetic_order": "ferromagnetic", "kind_of_order_is_decided_in_this_method": false, "net_moment_μB_per_formula_unit": 3.72, "formation_energy_with_spin_orbit_eV_per_atom": -0.456, "band_gap_with_spin_orbit_eV": 0.0, "states_at_fermi_level_with_spin_orbit_per_eV_per_atom": 0.71, "dimensions_of_bonding": 3, "is_polar": false, "nearest_neighbours_Å": {"Fe–Pd": 2.68, "Mg–Pd": 2.68, "Mg–Pt": 2.68}, "neighbours": {"Mg": "4 Pd at 2.68 Å, 4 Pt at 2.68 Å and 6 Fe at 3.09 Å", "Fe": "4 Pd at 2.68 Å, 4 Pt at 2.68 Å and 6 Mg at 3.09 Å", "Pd": "4 Mg at 2.68 Å, 4 Fe at 2.68 Å and 6 Pt at 3.09 Å", "Pt": "4 Mg at 2.68 Å, 4 Fe at 2.68 Å and 6 Pd at 3.09 Å"}, "lowest_mixture_of_other_formulas": [{"formula": "FePt", "space_group": "P4/mmm", "share_of_atoms": 0.312, "formation_energy_eV_per_atom": -0.341, "structure_is_from": "the Materials Project"}, {"formula": "Mg2Pd3", "space_group": "C2/m", "share_of_atoms": 0.312, "formation_energy_eV_per_atom": -0.652, "structure_is_by_analogy": true}, {"formula": "Mg2PdPt", "space_group": "I4/mmm", "share_of_atoms": 0.25, "formation_energy_eV_per_atom": -0.829, "structure_is_from": "OQMD"}, {"formula": "Fe3Pt", "space_group": "Pm-3n", "share_of_atoms": 0.125, "formation_energy_eV_per_atom": -0.207, "structure_is_from": "Alexandria"}], "energy_above_that_mixture_meV_per_atom": 72}, "structure": {"cell": {"a": 6.178}, "sites": [["Mg", "4a", 0, 0, 0], ["Fe", "4b", 0.5, 0.5, 0.5], ["Pd", "4c", 0.25, 0.25, 0.25], ["Pt", "4d", 0.75, 0.75, 0.75]], "relaxed_in": "r²SCAN", "before_relaxation": {"source": "a calculated one from the Alexandria database", "space_group": "F-43m", "cell": {"a": 6.216}, "sites": [["Mg", "4a", 0, 0, 0], ["Fe", "4b", 0.5, 0.5, 0.5], ["Pd", "4c", 0.25, 0.25, 0.25], ["Pt", "4d", 0.75, 0.75, 0.75]]}}, "notes_on_the_results": {"notes": ["The formation energy is relative to hcp Mg, ferromagnetic bcc Fe, fcc Pd (ferromagnetic in r²SCAN, unlike the real metal; the moments lower that metal by about 10 meV per Pd atom) and fcc Pt.", "The Fe₃Pt in the mixture lies 52 meV per atom below a measured form, which is in space group Pm-3m (COD 1523353).", "The magnetic order is undecided, since the lowest states are too close to rank with confidence."]}, "run_times": {"relaxation_and_ground_state": ["The learned potential PET-OMat, first guess at the structure, which DFT may not use (4 atoms): 8 s on 4 vCPUs (AMD EPYC).", "Our DFT code, r²SCAN single point, 8 runs: from 6 s (4 atoms, 9×9×9 k-mesh, light settings) to 81 s (8 atoms, 720 k-points, spin-polarised) on 4 vCPUs (Intel Xeon), summing to 3.2 min.", "Our DFT code, r²SCAN single point, 3 runs (spin-polarised): from 19 s to 55 s (both of those: 16 atoms, 256 k-points, light settings) on 16 vCPUs, summing to 1.7 min.", "Our DFT code, r²SCAN relaxation (4 atoms, 9×9×9 k-mesh, spin-polarised, 5 steps): 16 s on 4 vCPUs (Intel Xeon).", "Our DFT code, r²SCAN relaxation, 5 runs (spin-polarised): from 6 s (4 atoms, 15×15×15 k-mesh, 4 steps) to 36 s (8 atoms, 288 k-points, 7 steps) on 16 vCPUs, summing to 76 s.", "Our DFT code, r²SCAN single point with band energies (4 atoms, 16×16×16 k-mesh, bands at 132 k-points, spin-polarised): 47 s on 4 vCPUs (Intel Xeon).", "Our DFT code, r²SCAN single point with density of states (4 atoms, 13×13×13 k-mesh, spin-polarised): 35 s on 4 vCPUs (Intel Xeon).", "Our DFT code, r²SCAN+SOC single point with density of states (4 atoms, 13×13×13 k-mesh): 35 s on 16 vCPUs (Intel Xeon).", "Together these used 77 vCPU-minutes."]}}